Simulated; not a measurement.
{"material": "amorphous Ge₃₈Sb₂₅Se₃₇", "family": "selector and phase-change alloys", "design": {"base": "Ge", "second": "Se", "second_percent": 37, "third": "Sb", "third_percent": 25, "fourth": null, "fourth_percent": 0}, "nominal_atomic_percent": {"Ge": 38.0, "Sb": 25.0, "Se": 37.0}, "method": "One cell of this glass, which learned potentials quenched from the melt and DFT then relaxed. One cell's values scatter about the glass's. The melts were cooled under a load, which was chosen to bring six trial glasses near their measured densities. So fast a quench leaves more disorder than a real glass has, and the composition may really crystallise or unmix. The cells were relaxed in r²SCAN+rVV10 at one k-point, without spin, first by VASP and then more tightly by our DFT code, which moved this cell's atoms by up to 0.03 Å. The density, the neighbours, the spectrum and HSE06's levels are our DFT code's, of the cells as it left them. The moduli, the formation energy and any dielectric constant are VASP's, of the cells as VASP had left them. A cell counts as relaxed if no force is over 0.15 eV/Å. A learned potential proposes how the ions follow a strain or a field, and directions in which it slides are pinned. That can leave one cell's modulus a fifth too high. The moduli are Voigt's averages, an upper bound. Neighbours are counted within 0.4 Å of the sum of their covalent radii but not across four-membered rings, and their means are over the atoms. The mean bond length averages each kind of bond's median. The formation energy is from the elements' crystals and molecules, whose runs had their own cutoff and k-meshes, with no correction. The electrons' responses are plain r²SCAN's. The spectrum is our DFT code's, of independent electrons on a 2×2×2 mesh, with the empty bands raised by HSE06's shift. Tauc's line is fitted where α is 100,000 to 400,000 per cm. The index is at 1550 nm, from that spectrum alone. The index leaves out the defects' absorption, below the Tauc gap or under 0.25 eV in r²SCAN. A nearly gapless cell's index can be a fifth from the others'. In plain r²SCAN this cell's gap is 0.28 eV at Γ, but 0.02 eV on the spectrum's mesh, so a gap at Γ overstates its band gap.", "check_against_measurements": {"summary": "Against measurements on chalcogenide films and glasses, this method's mean error, and its root-mean-square error in a change, were: density 3% low and 4% (32 cases, and 1 with no value); Young's modulus 14% low and 20% (32 cases); index 7% high and 11% (18 cases); dielectric constant κ 4% high and 24% (8 cases, and 2 with no value); Tauc gap 22% low and 29% (27 cases). Over amorphous materials of all sorts, they were 1% high and 2% for 50 bond lengths, and 1% high and 13% for 53 coordination numbers. Between like materials the Tauc gap did no better than predicting no change. There were too few cases to judge dielectric constant κ. No formation energy or thermal conductivity was compared. The check didn't have our DFT code's relaxation, spectra and levels, so the errors with those are untested.", "properties": {"density": {"bar": "met", "least_change_taken_as_resolved": "10%"}, "Young's modulus": {"bar": "missed, with an error in a change of 20%, against a bar of 13% and 44% for predicting no change", "least_change_taken_as_resolved": "22%"}, "refractive index": {"bar": "missed, with an error in a change of 11%, against a bar of 3.5% and 22% for predicting no change", "least_change_taken_as_resolved": "13%"}, "mean bond length": {"bar": "missed, with an error in a change of 2.7% among films, against a bar of 2% and 22% for predicting no change", "least_change_taken_as_resolved": "4%"}, "mean coordination number": {"bar": "missed, with an error in a change of 13% (15% among films), against a bar of 10% and 69% for predicting no change", "least_change_taken_as_resolved": "17%"}}, "failed": {"Tauc gap, between like materials": "an error in a change of 29%, against a bar of 9% and 24% for predicting no change"}}, "atoms_in_the_cell": {"Ge": 37, "Sb": 24, "Se": 36}, "density_g_per_cm3": 5.186, "youngs_modulus_gpa": null, "mean_coordination": 3.113, "mean_bond_length_angstrom": 2.583, "formation_energy_ev_per_atom": -0.043, "refractive_index": 4.131, "tauc_gap_ev": 0.587, "bulk_modulus_gpa": null, "shear_modulus_gpa": null, "hse06_gap_between_levels_at_gamma_ev": 0.426, "failures": ["It gave no response to a field. As VASP had left it, its gap in r²SCAN is under 0.25 eV, which is too narrow for a finite field."], "structure_from_the_learned_potential": {"cubic_cell_side_angstrom": 13.839, "positions_angstrom": {"Ge": [[7.412, 11.186, 6.754], [3.086, 5.599, 4.691], [7.209, 1.457, 4.683], [6.953, 2.449, 6.908], [11.353, 10.067, 7.619], [10.337, 12.147, 10.344], [13.432, 10.923, 8.591], [10.404, 10.448, 0.913], [6.489, 9.638, 4.854], [8.123, 6.914, 2.321], [5.794, 12.037, 10.129], [2.311, 11.173, 3.784], [2.237, 2.958, 12.527], [8.478, 9.748, 13.223], [10.972, 9.363, 3.296], [7.065, 10.234, 9.106], [11.466, 8.428, 5.721], [12.03, 5.794, 9.838], [8.914, 10.091, 10.768], [10.371, 3.661, 6.558], [7.07, 1.76, 1.554], [5.733, 7.697, 6.194], [10.222, 0.319, 13.528], [11.95, 13.539, 6.387], [13.613, 9.448, 2.877], [12.434, 9.238, 11.353], [11.512, 1.866, 5.321], [3.359, 12.072, 9.877], [10.755, 6.618, 13.817], [3.623, 8.463, 1.313], [3.623, 6.277, 9.907], [0.191, 13.77, 2.935], [5.39, 0.735, 7.874], [4.459, 9.951, 3.225], [6.157, 10.429, 13.607], [12.252, 3.218, 12.449], [12.291, 4.742, 7.638]], "Sb": [[5.249, 0.574, 3.105], [9.877, 12.333, 7.662], [2.423, 11.618, 12.35], [8.944, 5.459, 5.099], [12.886, 4.547, 3.542], [3.239, 10.342, 7.815], [12.54, 1.208, 9.286], [1.007, 8.667, 8.448], [4.175, 13.673, 13.523], [3.403, 2.71, 2.793], [4.048, 9.187, 12.562], [13.644, 6.224, 5.871], [6.453, 4.187, 10.363], [0.423, 13.265, 7.617], [6.594, 5.119, 6.735], [2.965, 0.816, 9.218], [4.276, 4.234, 0.496], [1.047, 8.322, 11.275], [12.904, 11.787, 11.061], [0.71, 5.505, 10.911], [1.648, 5.268, 2.433], [10.62, 8.305, 9.643], [10.463, 0.585, 3.257], [5.187, 8.401, 8.725]], "Se": [[13.772, 2.281, 4.57], [1.939, 1.448, 0.667], [6.943, 0.196, 9.551], [9.081, 2.213, 8.0], [10.697, 4.063, 10.871], [9.747, 0.479, 11.242], [6.719, 3.41, 13.742], [8.28, 13.626, 0.917], [7.84, 5.876, 8.988], [4.169, 1.607, 11.478], [13.593, 4.967, 13.325], [8.577, 13.32, 4.646], [4.948, 6.522, 1.746], [8.327, 7.378, 13.549], [5.05, 4.303, 4.435], [3.524, 7.877, 5.26], [11.041, 2.428, 0.496], [4.356, 4.235, 8.756], [0.082, 3.063, 8.198], [9.349, 7.598, 6.524], [13.679, 1.428, 11.675], [8.092, 9.307, 3.086], [11.739, 12.435, 0.332], [1.964, 4.788, 6.579], [8.527, 2.856, 3.175], [5.476, 12.67, 6.372], [12.131, 12.428, 4.239], [1.251, 7.779, 1.587], [5.203, 6.012, 11.764], [0.985, 11.27, 1.741], [2.147, 13.429, 4.461], [0.766, 9.829, 5.037], [5.487, 11.619, 1.742], [11.994, 8.829, 13.683], [6.481, 12.475, 12.369], [10.771, 6.991, 2.473]]}}, "structure_relaxed_by_dft": {"cubic_cell_side_angstrom": 13.936, "positions_angstrom": {"Ge": [[7.325, 11.362, 6.661], [3.171, 5.627, 4.697], [7.222, 1.387, 4.647], [7.039, 2.393, 6.901], [11.411, 9.977, 7.745], [10.288, 12.252, 10.39], [13.452, 10.931, 8.681], [10.386, 10.811, 1.118], [6.441, 9.679, 4.855], [8.248, 7.075, 2.442], [5.832, 12.036, 10.11], [2.297, 11.345, 3.716], [2.176, 2.904, 12.543], [8.578, 9.917, 13.337], [11.162, 9.403, 3.533], [7.118, 10.26, 9.008], [11.591, 8.288, 5.881], [12.281, 5.968, 9.914], [8.851, 10.223, 10.838], [10.504, 3.747, 6.673], [7.133, 1.833, 1.516], [5.748, 7.7, 6.171], [10.333, 0.418, 13.543], [11.998, 13.587, 6.457], [13.73, 9.48, 3.066], [12.359, 9.3, 11.573], [11.556, 1.865, 5.429], [3.395, 12.13, 9.908], [10.944, 6.852, 0.11], [3.552, 8.533, 1.33], [3.694, 6.272, 10.058], [0.163, 0.044, 2.883], [5.447, 0.708, 7.872], [4.431, 10.069, 3.19], [6.19, 10.427, 13.612], [12.413, 3.251, 12.494], [12.504, 4.757, 7.761]], "Sb": [[5.289, 0.59, 2.984], [9.953, 12.251, 7.683], [2.41, 11.722, 12.375], [8.978, 5.483, 5.224], [13.023, 4.571, 3.561], [3.198, 10.307, 7.974], [12.656, 1.184, 9.373], [0.983, 8.691, 8.692], [4.182, 13.71, 13.554], [3.557, 2.801, 2.845], [3.956, 9.266, 12.674], [13.854, 6.162, 5.915], [6.51, 4.177, 10.509], [0.385, 13.293, 7.719], [6.601, 5.075, 6.811], [3.01, 0.772, 9.189], [4.267, 4.391, 0.46], [0.922, 8.398, 11.536], [12.855, 11.834, 11.106], [0.862, 5.575, 10.989], [1.687, 5.262, 2.445], [10.51, 8.375, 9.841], [10.512, 0.653, 3.289], [5.232, 8.408, 8.756]], "Se": [[13.837, 2.247, 4.56], [2.033, 1.514, 0.678], [6.97, 0.134, 9.552], [9.194, 2.138, 7.967], [10.974, 4.092, 10.838], [9.828, 0.572, 11.265], [6.712, 3.532, 13.873], [8.343, 13.836, 0.801], [7.918, 5.759, 9.026], [4.159, 1.495, 11.509], [13.826, 4.941, 13.376], [8.584, 13.344, 4.51], [4.991, 6.657, 1.697], [8.499, 7.506, 13.759], [5.22, 4.475, 4.278], [3.464, 7.899, 5.338], [11.102, 2.538, 0.425], [4.35, 4.124, 9.02], [0.07, 2.866, 8.029], [9.403, 7.573, 6.668], [13.855, 1.422, 11.757], [8.212, 9.44, 3.257], [11.868, 12.673, 0.233], [2.107, 4.575, 6.49], [8.518, 2.909, 3.223], [5.346, 12.815, 6.309], [12.193, 12.615, 4.233], [1.238, 7.761, 1.669], [5.385, 6.129, 11.866], [0.875, 11.263, 1.735], [2.142, 13.605, 4.393], [0.854, 10.093, 5.158], [5.536, 11.632, 1.668], [12.0, 9.132, 0.053], [6.462, 12.502, 12.385], [10.883, 7.041, 2.659]]}}, "structure_as_vasp_had_left_it": {"cubic_cell_side_angstrom": 13.948, "positions_angstrom": {"Ge": [[7.331, 11.381, 6.669], [3.176, 5.634, 4.701], [7.224, 1.38, 4.65], [7.048, 2.392, 6.904], [11.422, 9.987, 7.753], [10.3, 12.26, 10.399], [13.468, 10.94, 8.688], [10.394, 10.817, 1.124], [6.45, 9.698, 4.865], [8.25, 7.071, 2.451], [5.835, 12.047, 10.121], [2.302, 11.36, 3.719], [2.183, 2.911, 12.563], [8.586, 9.924, 13.356], [11.16, 9.411, 3.536], [7.129, 10.269, 9.015], [11.597, 8.293, 5.889], [12.291, 5.971, 9.936], [8.86, 10.231, 10.854], [10.515, 3.752, 6.675], [7.143, 1.846, 1.513], [5.76, 7.707, 6.172], [10.344, 0.418, 13.551], [12.013, 13.597, 6.457], [13.739, 9.499, 3.061], [12.369, 9.306, 11.582], [11.568, 1.866, 5.431], [3.394, 12.139, 9.916], [10.955, 6.851, 0.109], [3.554, 8.544, 1.332], [3.696, 6.278, 10.064], [0.168, 0.046, 2.87], [5.446, 0.715, 7.88], [4.435, 10.078, 3.197], [6.194, 10.434, 13.623], [12.429, 3.25, 12.509], [12.512, 4.769, 7.771]], "Sb": [[5.292, 0.588, 2.971], [9.958, 12.265, 7.685], [2.402, 11.724, 12.386], [8.98, 5.487, 5.224], [13.027, 4.584, 3.564], [3.201, 10.318, 7.97], [12.659, 1.186, 9.384], [0.986, 8.691, 8.697], [4.18, 13.718, 13.575], [3.558, 2.81, 2.848], [3.959, 9.264, 12.68], [13.87, 6.177, 5.921], [6.515, 4.169, 10.525], [0.391, 13.313, 7.728], [6.598, 5.075, 6.82], [3.005, 0.775, 9.2], [4.273, 4.396, 0.455], [0.928, 8.401, 11.55], [12.874, 11.847, 11.121], [0.875, 5.57, 11.0], [1.69, 5.267, 2.444], [10.515, 8.374, 9.847], [10.518, 0.65, 3.286], [5.238, 8.414, 8.762]], "Se": [[13.848, 2.253, 4.556], [2.032, 1.513, 0.688], [6.972, 0.138, 9.563], [9.208, 2.135, 7.968], [10.986, 4.082, 10.848], [9.835, 0.57, 11.271], [6.734, 3.563, 13.891], [8.35, 13.854, 0.796], [7.927, 5.751, 9.038], [4.16, 1.496, 11.527], [13.839, 4.945, 13.393], [8.59, 13.346, 4.51], [4.993, 6.666, 1.698], [8.505, 7.51, 13.774], [5.23, 4.483, 4.28], [3.471, 7.911, 5.338], [11.114, 2.537, 0.429], [4.354, 4.125, 9.027], [0.063, 2.869, 8.029], [9.408, 7.576, 6.682], [13.869, 1.42, 11.766], [8.222, 9.443, 3.265], [11.878, 12.68, 0.231], [2.108, 4.582, 6.497], [8.529, 2.908, 3.233], [5.345, 12.827, 6.318], [12.203, 12.625, 4.23], [1.238, 7.772, 1.67], [5.391, 6.135, 11.874], [0.882, 11.285, 1.733], [2.144, 13.623, 4.393], [0.853, 10.105, 5.157], [5.54, 11.643, 1.67], [12.012, 9.137, 0.055], [6.465, 12.515, 12.4], [10.894, 7.042, 2.662]]}}, "electronic_dielectric_constant": null, "notes_on_the_results": {"why_null": "Values of youngs_modulus_gpa, bulk_modulus_gpa and shear_modulus_gpa that aren't known to be sound are left out."}, "run_times": ["melt and quench on a learned NEP in LAMMPS, and an anneal on PET-MAD-S 1.6, 6 runs (97 to 103 atoms): 874 to 1,214 s each on 4 vCPUs (AMD EPYC).", "r²SCAN+rVV10 relaxation in our DFT code, 6 runs (97 to 103 atoms): 48 to 242 s each on 8 vCPUs (AMD EPYC).", "r²SCAN optical spectrum and HSE06 levels in our DFT code, 6 runs (97 to 103 atoms): 113 to 227 s each on 16 vCPUs (AMD EPYC)."]}